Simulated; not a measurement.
{"molecule": "WF4Cl2", "what": "The cross section and rate for the ionisation of dichlorotetrafluorotungsten by electrons, with its polarisability, in the gas", "formula": "Cl2F4W", "about": "Each species is calculated as one molecule in vacuum, in its lowest form found. Molecules are chosen to fill series, and some have never been made.", "series": ["The ions of WFₙCl2, in the gas", "The ions of WF₆₋ₙClₙ, in the gas", "The ions of WF4Clₙ, in the gas"], "method": {"structure": "The lowest form found of the neutral, a singlet, from starts that the learned potential OrbMol-v2 proposed. It was relaxed in ωB97X-D3(BJ), in PySCF.", "cross_section": "The binary-encounter-Bethe (BEB) model of Kim and Rudd (Phys. Rev. A 50, 3954), a formula with no fitted constant, on the binding and kinetic energies of Hartree–Fock orbitals from PySCF 2.15.1. Those are in def2-TZVP. The level with the largest share (48%) of the orbital that ωB97X-D3(BJ)'s ion lacks is moved to ωB97M-V's vertical ionisation energy, as is any that lies above that, and the others keep Hartree–Fock's energies, which are often too deep. The rates depend strongly on those levels, so they're rougher than the peak. It's the total over all the ions that a collision gives, but leaves out excitation followed by autoionisation. Orbitals of like energies are listed together. Atoms beyond Ne have that basis uncontracted, and SBKJC core potentials, after Huo and Kim (Chem. Phys. Lett. 319, 576). Ionisation from those cores is left out.", "on_G₀W₀'s_levels": "The same sum, on ωB97X-D3(BJ)'s orbitals in that basis, with their binding energies from PySCF's G₀W₀ (density-fitted, by analytic continuation), and with no level moved. Each estimates a band of the photoelectron spectrum, without spin–orbit coupling, though beyond about 20 eV a real band often breaks up into satellites. Levels that DFT puts deeper than 40 eV only keep DFT's energies, and are marked so. A level's make-up is Löwdin's, in the free atoms' orbitals.", "dipole_and_polarisability": "ωB97M-V without its VV10 term, in PySCF, with all electrons in x2c-TZVPPall and diffuse functions. The polarisability is the electronic part alone, from the dipole in small static fields."}, "checks_against_measurements": ["On 1 measured peak cross section of a transition metal's compound, BEB on Hartree–Fock's levels is off by 0.30 Å² (2.0%), but that is too few to judge. BEB on G₀W₀'s levels is off by 9.7%.", "The rates, and the cross sections away from the peak, aren't checked.", "On 23 measured first photoelectron bands of transition metals' compounds (mostly closed shells), G₀W₀ is off by a mean of 0.25 eV (2.6%) and at most 0.7 eV, which passes the limit of 5% that was set beforehand. Their deeper levels aren't checked.", "On 16 measured polarisabilities (of hydrides, halides, three metallocenes and OsO4), ωB97M-V is off by a mean of 0.31 Å³ (3.6%), which passes the limit of 6% that was set beforehand, as do its trends. It had no case like this one, so this counts as unchecked."], "vertical_ionisation_energy_eV": {"ωB97M-V": 12.55, "PBE0-D3(BJ)": 12.36, "r²SCAN-D4": 11.99, "B2GP-PLYP-D3(BJ)": 12.46, "CCSD(T)": 12.53}, "Hartree–Fock_orbitals_[binding_eV,kinetic_eV,electrons]": [[13.9, 24.1, 4], [14.0, 33.6, 4, "moved to the ionisation energy"], [14.3, 31.1, 2], [17.8, 27.6, 2], [18.1, 90.4, 2], [18.8, 87.3, 6], [19.4, 81.8, 6], [20.4, 70.3, 4], [21.4, 69.2, 2], [21.8, 78.9, 2], [22.5, 78.1, 2], [30.5, 16.3, 2], [31.2, 15.5, 2], [43.5, 109.3, 4], [44.8, 103.4, 4], [61.8, 50.9, 6], [102.4, 37.3, 2], [717.1, 1013.4, 8]], "BEB_cross_section_Å²": {"15 eV": 0.555, "20 eV": 2.36, "30 eV": 6.31, "50 eV": 10.4, "70 eV": 11.8, "100 eV": 12.3, "200 eV": 10.7, "500 eV": 6.83, "1000 eV": 4.29}, "its_peak": {"eV": 98, "Å²": 12.3}, "BEB_rate_coefficient_for_Maxwellian_electrons_m³_per_s": {"kT = 2 eV": {"value": 7.5e-17, "with_the_methods'_highest_and_lowest_ionisation_energies": [7.5e-17, 9.4e-17]}, "kT = 3 eV": {"value": 9.5e-16, "with_the_methods'_highest_and_lowest_ionisation_energies": [9.5e-16, 1.1e-15]}, "kT = 5 eV": {"value": 8.8e-15, "with_the_methods'_highest_and_lowest_ionisation_energies": [8.8e-15, 9.5e-15]}, "kT = 10 eV": {"value": 6.1e-14, "with_the_methods'_highest_and_lowest_ionisation_energies": [6.1e-14, 6.3e-14]}}, "on_G₀W₀'s_levels": {"G₀W₀_levels_[binding_eV,kinetic_eV,electrons,make-up]": [[12.7, 39.7, 4, "76% Cl 3p"], [12.8, 25.1, 4, "98% Cl 3p"], [13.2, 34.2, 2, "89% Cl 3p"], [15.2, 93.1, 2, "100% F 2p"], [15.9, 89.0, 6, "99% F 2p"], [16.0, 28.4, 2, "65% Cl 3p"], [16.5, 76.5, 2, "90% F 2p"], [16.5, 85.3, 4, "96% F 2p"], [17.4, 64.2, 4, "65% F 2p, 27% W 5d"], [18.4, 66.3, 2, "71% F 2p, 28% W 5d"], [18.6, 79.7, 2, "81% F 2p"], [19.2, 79.2, 2, "74% F 2p"], [25.7, 16.3, 2, "98% Cl 3s"], [26.2, 15.7, 2, "80% Cl 3s"], [37.4, 109.1, 6, "92% F 2s"], [37.9, 103.0, 2, "83% F 2s"], [55.0, 50.4, 6, "96% W 5p", "DFT's"], [90.9, 37.6, 2, "98% W 5s", "DFT's"], [675.2, 1012.9, 8, "100% F 1s", "DFT's"]], "BEB_cross_section_Å²": {"15 eV": 0.791, "20 eV": 3.47, "30 eV": 8.25, "50 eV": 12.8, "70 eV": 14.4, "100 eV": 14.7, "200 eV": 12.7, "500 eV": 7.96, "1000 eV": 4.97}, "its_peak": {"eV": 93, "Å²": 14.8}, "BEB_rate_coefficient_for_Maxwellian_electrons_m³_per_s": {"kT = 2 eV": 1.1e-16, "kT = 3 eV": 1.3e-15, "kT = 5 eV": 1.2e-14, "kT = 10 eV": 7.9e-14}, "agreement": "Its first level, at 12.73 eV, is 1% above ωB97M-V's vertical ionisation energy without its spin–orbit shift. Its peak is 20% above that on Hartree–Fock's levels, and its rate at kT = 3 eV is 41% above theirs."}, "in_ωB97M-V": {"dipole_moment_D": 0.0, "mean_polarisability_Å³": 11.8}, "atoms_in_ωB97X-D3(BJ)_Å": "W 0.000 0.000 0.000; F -0.347 1.791 0.216; F -0.546 -0.311 1.727; F 0.345 -1.792 -0.217; F 0.548 0.311 -1.726; Cl 2.124 0.325 0.731; Cl -2.124 -0.324 -0.731", "run_times": ["ωB97X-D3(BJ) relaxations of a neutral species, with its vibrations, and its single points in four functionals and with spin–orbit coupling, and its ions at that structure, its Hartree–Fock orbitals and its dipole in small fields, in PySCF (7 atoms): 1,486 s on 8 vCPUs (AMD EPYC).", "ωB97X-D3(BJ) single points of a neutral and its cation, with the neutral's Hartree–Fock orbitals and G0W0 levels, in PySCF (7 atoms): 108 s on 8 vCPUs (AMD EPYC)."]}